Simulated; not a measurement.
{"material": "ErAs on AlGaSb₂(001)", "family": "semiconductors under one contact", "design": {"semiconductor": "AlGaSb2", "face": "(001)", "contact": "ErAs"}, "name": "ErAs on AlGaSb₂(001)", "semiconductor": "AlGaSb2", "semiconductor_face": "(001)", "contact": "ErAs", "contact_structure": "rock salt", "contact_space_group": "Fm-3m", "spin": "none, so any magnetic order is left out", "terminating_element": null, "segregated_element": null, "method": "Periodic cells of alternating semiconductor and contact, each with two interfaces and its own orientation of the contact, which takes the strain. The learned potential PET-MAD chose each cell's endings and arrangement. Our DFT code then relaxed all but the semiconductor's middle in r²SCAN (PAW, 480 eV). A barrier joins r²SCAN's Fermi level to the bulk's HSE06 band edges through the electrostatic potential in that middle, with spin–orbit coupling in the valence edge. It and the interface energy are means of the cell's two interfaces. The interface energy is against the bulk semiconductor and the strained contact, whose strain energy is the learned potential's, at the chemical potentials given, which are in the middle of any range that is left free, and against the pure element for any added atoms. That with no reservoir has each cell at the potentials that favour it least, of those that the two crystals allow with the difference between the two mixed elements held as given. A relaxation has settled once its forces are under 0.12 eV/Å and the next step promises under 0.03 eV, or once they are under 0.35 eV/Å and two steps have gained under 0.03 eV.", "check_against_measurements": {"summary": "The calculated electron barriers were compared with 84 published values, for cleanly laid metals and a few silicides on 16 semiconductors, and their difference between two semiconductors under one contact was 0.42 eV off (root mean square), or 0.38 eV without two partly finished cases. Diamond, SiC, GaN and ZnO were then set aside, as their barriers had been 0.6 to 1.2 eV off in separate checks of changing the contact, and on the other eleven it was 0.30 eV off, against 0.58 eV for predicting none, with barriers that were 0.16 eV too low on average, and nearly 0.4 eV on ZnS, ZnTe and CdTe. The difference between two contacts on one III–V crystal was worse than predicting none, and so was that between two nitrides or other such compounds on Si or Ge. On Ge, counting a later comparison, six of the seven contacts that were calculated under 0.35 eV measure 0.49 to 0.60. The ordered alloys, InAs, GaSb, AlSb, AlP, BP, BAs, BeTe, CdSe, the polar faces of CdS, compound contacts on any of these but Si and Ge, hole barriers, interface energies and the effect of changing the face are unchecked.", "properties": {"electron barrier": {"bar": "missed, with an error in a change of 0.42 eV, against a bar of 0.40 and 1.50 for predicting no change, once two partly finished cases are counted", "least_change_taken_as_resolved": "0.45 eV"}}, "failed": {"a barrier's change between two contacts on one III–V crystal": "an error in a change of 0.22 eV, against a bar of 0.40 and 0.17 for predicting no change", "a barrier's change between two nitrides or other such compounds on Si or Ge": "an error in a change of 0.36 eV, against a bar of 0.40 and 0.26 for predicting no change"}}, "known_limit": "Where our DFT code holds a lanthanide's 4f shell in the core, it uses pslibrary's PAW files with an added f projector. That projector was set by agreement with VASP, so a repeat in VASP isn't wholly independent.", "notes": ["with one cell, the barrier is that of the arrangement found, and another search could give a different one", "arsenic's chemical potential is against its layers as r²SCAN relaxed them, which lie much further apart than in grey arsenic", "the 4f electrons of Er are held in the core, as for a trivalent atom", "every interface is clean and at 0 K; the search lets the outer 3 to 4 Å of each crystal mix, which for a reactive metal can take up most or all of the contact, as that may be only 11 Å thick", "the search is short and can miss the lowest arrangement, and the barriers have no image lowering or band bending", "the k-mesh is shifted to leave out the zone's centre, so states at a band's very edge aren't sampled; a negative barrier means that the Fermi level lies in the band, and its size is rough", "VASP supplied the band edges' small steps from the k-mesh to the true extrema, and the spin–orbit shift", "the learned potential was given Y in place of Er", "the two mixed elements' chemical potentials differ as the energies of formation of AlSb and GaSb do, or as nearly as the contact allows", "AlGaSb₂ is an ordered crystal, which stands for the alloy with equal parts", "a parent compound's calculated gap is 0.2 to 0.4 eV too narrow, so this crystal's is probably narrower than the real alloy's"], "caution": "Some of these results are doubtful; see the notes after them.", "electron_barrier_eV": 0.24, "hole_barrier_eV": 0.6, "hse06_band_gap_eV": 0.85, "interface_energy_J_per_m2": 0.75, "interface_energy_with_no_reservoir_J_per_m2": 0.99, "values_are": "means over the cells", "cells_without_a_result": 0, "barrier_standard_error_eV": 0.23, "barrier_standard_error_is": "from the difference between a cell's two interfaces", "chemical_potentials_against_the_elements_eV": {"Al": -0.3, "Ga": -0.23, "Sb": -0.23, "Er": -1.8, "As": -1.8}, "cells": [{"contact_face": "(100)", "contact_strains_percent": [-4.0, -4.0], "area_angstrom2": 76.0, "formula": "Al16As25Er26Ga18Sb32", "electron_barrier_eV": 0.24, "hole_barrier_eV": 0.6, "interface_energy_J_per_m2": 0.75, "rough_electron_barriers_at_the_semiconductors_upper_and_lower_faces_from_the_field_in_its_middle_eV": [0.47, 0.02], "k_mesh": [4, 4, 1], "largest_force_eV_per_angstrom": 0.032, "relaxation_settled": true, "thickest_mixed_layer_angstrom": 0.6, "contact_atoms": 51, "contact_atoms_over_3.6_angstrom_from_the_semiconductors": 32, "structure_from_the_learned_potential": {"lattice_angstrom": [[8.716, 0.0, 0.0], [0.0, 8.716, 0.0], [2.759, -3.33, 40.654]], "species": ["As", "Er", "Er", "Er", "As", "Er", "As", "Er", "As", "As", "Er", "As", "As", "Er", "Er", "Er", "As", "As", "Er", "As", "Ga", "Ga", "Ga", "Er", "Sb", "Sb", "Sb", "Sb", "Al", "Al", "Al", "Al", "Sb", "Sb", "Sb", "Sb", "Ga", "Ga", "Ga", "Ga", "Sb", "Sb", "Sb", "Sb", "Al", "Al", "Al", "Al", "Sb", "Sb", "Sb", "Sb", "Ga", "Ga", "Ga", "Ga", "Sb", "Sb", "Sb", "Sb", "Al", "Al", "Al", "Al", "Sb", "Sb", "Sb", "Sb", "Ga", "Ga", "Ga", "Ga", "Sb", "Sb", "Sb", "Sb", "Al", "Al", "Al", "Al", "Sb", "Sb", "Sb", "Sb", "Ga", "Ga", "Ga", "Er", "As", "As", "As", "Er", "As", "Er", "As", "Er", "Er", "As", "As", "Er", "Er", "Er", "Er", "As", "Er", "As", "As", "Er", "Er", "Er", "Er", "Er", "As", "As", "As", "As", "As"], "cartesian_positions_angstrom": [[0.052, 6.428, -19.131], [2.684, 5.561, -18.977], [6.14, 7.312, -18.972], [7.913, 3.811, -18.991], [5.296, 4.673, -18.92], [0.92, 0.327, -18.97], [1.804, 2.933, -18.89], [4.413, 2.061, -18.895], [7.025, 1.214, -18.871], [3.527, 8.184, -18.844], [0.056, 6.431, -16.35], [6.18, 7.282, -16.075], [2.649, 5.548, -16.056], [5.299, 4.716, -16.032], [1.792, 2.963, -15.988], [7.027, 1.153, -15.916], [0.919, 0.305, -15.896], [7.919, 3.828, -15.859], [3.567, 8.113, -15.786], [4.407, 2.076, -15.736], [8.527, 5.152, -13.659], [0.173, 7.86, -13.65], [3.949, 5.967, -13.403], [4.351, 2.151, -12.919], [6.612, 0.108, -12.487], [2.406, 8.532, -12.368], [1.999, 4.203, -12.356], [6.336, 4.484, -12.327], [6.713, 2.204, -10.779], [6.454, 6.687, -10.805], [2.074, 2.028, -10.714], [2.221, 6.418, -10.73], [4.4, 2.168, -9.309], [8.681, 6.563, -9.291], [4.361, 6.536, -9.187], [0.013, 2.199, -9.1], [-0.005, -0.049, -7.666], [-0.002, 4.452, -7.669], [4.352, 0.009, -7.69], [4.37, 4.342, -7.696], [6.537, 8.716, -6.152], [6.537, 4.358, -6.152], [2.179, 0.0, -6.152], [2.179, 4.358, -6.152], [6.537, 6.537, -4.608], [6.537, 2.179, -4.608], [2.179, 6.537, -4.608], [2.179, 2.179, -4.608], [8.716, 6.537, -3.064], [0.0, 2.179, -3.064], [4.358, 6.537, -3.064], [4.358, 2.179, -3.064], [0.0, 0.0, -1.532], [0.0, 4.358, -1.532], [4.358, 0.0, -1.532], [4.358, 4.358, -1.532], [6.537, 8.716, 0.0], [6.537, 4.358, 0.0], [2.179, 0.0, 0.0], [2.179, 4.358, 0.0], [6.537, 6.537, 1.544], [6.537, 2.179, 1.544], [2.179, 6.537, 1.544], [2.179, 2.179, 1.544], [8.716, 6.537, 3.088], [0.0, 2.179, 3.088], [4.358, 6.537, 3.088], [4.358, 2.179, 3.088], [0.0, 0.0, 4.62], [0.0, 4.358, 4.62], [4.358, 0.0, 4.62], [4.358, 4.358, 4.62], [6.537, 8.716, 6.152], [6.537, 4.358, 6.152], [2.179, 0.0, 6.152], [2.179, 4.358, 6.152], [6.67, 6.567, 7.646], [6.323, 2.144, 7.716], [2.383, 6.528, 7.651], [2.15, 2.185, 7.75], [4.54, 6.868, 9.138], [0.2, 6.329, 9.191], [8.522, 2.075, 9.237], [4.217, 2.109, 9.45], [5.004, 4.568, 10.319], [7.72, 4.27, 10.545], [0.061, 8.508, 10.656], [4.591, 8.448, 11.855], [1.916, 0.467, 12.47], [3.744, 5.75, 12.572], [7.167, 7.528, 12.584], [2.887, 3.101, 12.701], [0.212, 3.988, 12.82], [1.1, 6.573, 12.879], [5.461, 2.213, 12.941], [8.029, 1.405, 13.069], [6.3, 4.879, 13.103], [2.803, 3.099, 15.66], [1.068, 6.6, 15.753], [3.69, 5.728, 15.765], [1.971, 0.472, 15.754], [7.157, 7.484, 15.822], [5.411, 2.205, 15.816], [4.556, 8.314, 15.785], [0.201, 3.989, 15.826], [8.064, 1.362, 15.872], [6.299, 4.856, 15.914], [2.814, 3.1, 18.651], [8.046, 1.355, 18.785], [4.56, 8.326, 18.742], [1.072, 6.592, 18.762], [6.297, 4.848, 18.821], [7.177, 7.46, 18.789], [3.678, 5.714, 18.736], [0.196, 3.979, 18.743], [5.432, 2.23, 18.755], [1.946, 0.484, 18.724]]}, "structure_relaxed_in_r2scan": {"lattice_angstrom": [[8.716, 0.0, 0.0], [0.0, 8.716, 0.0], [2.75, -3.312, 40.462]], "species": ["As", "Er", "Er", "Er", "As", "Er", "As", "Er", "As", "As", "Er", "As", "As", "Er", "Er", "Er", "As", "As", "Er", "As", "Ga", "Ga", "Ga", "Er", "Sb", "Sb", "Sb", "Sb", "Al", "Al", "Al", "Al", "Sb", "Sb", "Sb", "Sb", "Ga", "Ga", "Ga", "Ga", "Sb", "Sb", "Sb", "Sb", "Al", "Al", "Al", "Al", "Sb", "Sb", "Sb", "Sb", "Ga", "Ga", "Ga", "Ga", "Sb", "Sb", "Sb", "Sb", "Al", "Al", "Al", "Al", "Sb", "Sb", "Sb", "Sb", "Ga", "Ga", "Ga", "Ga", "Sb", "Sb", "Sb", "Sb", "Al", "Al", "Al", "Al", "Sb", "Sb", "Sb", "Sb", "Ga", "Ga", "Ga", "Er", "As", "As", "As", "Er", "As", "Er", "As", "Er", "Er", "As", "As", "Er", "Er", "Er", "Er", "As", "Er", "As", "As", "Er", "Er", "Er", "Er", "Er", "As", "As", "As", "As", "As"], "cartesian_positions_angstrom": [[0.072, 6.426, -19.032], [2.695, 5.556, -18.935], [6.165, 7.308, -18.923], [7.924, 3.814, -18.942], [5.309, 4.675, -18.882], [0.93, 0.325, -18.934], [1.817, 2.934, -18.882], [4.429, 2.071, -18.901], [7.038, 1.208, -18.855], [3.547, 8.182, -18.838], [0.07, 6.429, -16.303], [6.184, 7.278, -15.992], [2.685, 5.555, -15.986], [5.325, 4.705, -16.092], [1.81, 2.969, -16.073], [7.036, 1.155, -16.02], [0.93, 0.326, -15.898], [7.933, 3.807, -15.887], [3.566, 8.138, -16.008], [4.422, 2.075, -15.783], [8.569, 5.107, -13.67], [0.127, 7.892, -13.671], [4.038, 6.149, -13.434], [4.352, 2.132, -13.023], [6.552, 0.088, -12.483], [2.352, 8.597, -12.36], [2.083, 4.213, -12.374], [6.34, 4.422, -12.369], [6.687, 2.178, -10.783], [6.433, 6.638, -10.837], [2.076, 2.066, -10.711], [2.196, 6.439, -10.756], [4.39, 2.165, -9.301], [8.662, 6.544, -9.299], [4.343, 6.53, -9.193], [-0.001, 2.186, -9.107], [-0.007, -0.055, -7.675], [-0.004, 4.426, -7.676], [4.353, 0.01, -7.697], [4.368, 4.332, -7.702], [6.537, 8.716, -6.152], [6.537, 4.358, -6.152], [2.179, 0.0, -6.152], [2.179, 4.358, -6.152], [6.537, 6.537, -4.608], [6.537, 2.179, -4.608], [2.179, 6.537, -4.608], [2.179, 2.179, -4.608], [8.716, 6.537, -3.064], [0.0, 2.179, -3.064], [4.358, 6.537, -3.064], [4.358, 2.179, -3.064], [0.0, 0.0, -1.532], [0.0, 4.358, -1.532], [4.358, 0.0, -1.532], [4.358, 4.358, -1.532], [6.537, 8.716, 0.0], [6.537, 4.358, 0.0], [2.179, 0.0, 0.0], [2.179, 4.358, 0.0], [6.537, 6.537, 1.544], [6.537, 2.179, 1.544], [2.179, 6.537, 1.544], [2.179, 2.179, 1.544], [8.716, 6.537, 3.088], [0.0, 2.179, 3.088], [4.358, 6.537, 3.088], [4.358, 2.179, 3.088], [0.0, 0.0, 4.62], [0.0, 4.358, 4.62], [4.358, 0.0, 4.62], [4.358, 4.358, 4.62], [6.537, 8.716, 6.152], [6.537, 4.358, 6.152], [2.179, 0.0, 6.152], [2.179, 4.358, 6.152], [6.61, 6.574, 7.682], [6.327, 2.14, 7.725], [2.366, 6.531, 7.678], [2.188, 2.18, 7.774], [4.494, 6.838, 9.232], [0.16, 6.347, 9.195], [8.543, 2.074, 9.238], [4.256, 2.04, 9.481], [4.977, 4.507, 10.385], [7.711, 4.268, 10.558], [0.052, 8.511, 10.678], [4.573, 8.44, 11.97], [1.911, 0.498, 12.487], [3.745, 5.745, 12.622], [7.178, 7.539, 12.585], [2.883, 3.125, 12.844], [0.218, 4.008, 12.81], [1.106, 6.599, 12.936], [5.465, 2.243, 12.89], [8.031, 1.422, 13.084], [6.311, 4.877, 13.124], [2.81, 3.115, 15.661], [1.077, 6.612, 15.723], [3.699, 5.749, 15.774], [1.975, 0.489, 15.766], [7.165, 7.501, 15.822], [5.421, 2.222, 15.792], [4.565, 8.336, 15.646], [0.204, 4.004, 15.824], [8.068, 1.376, 15.817], [6.306, 4.876, 15.854], [2.821, 3.116, 18.605], [8.055, 1.377, 18.696], [4.562, 8.344, 18.639], [1.077, 6.608, 18.685], [6.303, 4.863, 18.72], [7.179, 7.478, 18.681], [3.685, 5.733, 18.645], [0.204, 3.994, 18.664], [5.438, 2.244, 18.661], [1.952, 0.5, 18.635]]}}], "notes_on_the_results": {"notes": ["at electron barriers under 0.15 eV the Fermi level is inside r²SCAN's own conduction band, whose electrons may hold the barrier up", "the search could add or remove atoms at the chemical potentials given, as if from a reservoir, and the interface energy includes what that gained; had the two crystals been their only source, with pure elements left over or the alloy's proportions shifted, the same cells would give 0.99 J/m², or less if those elements reacted in turn", "along (001) this ordered alloy is a stack of pure planes, and the search tried only three of each face's four endings, so which parent compound's layer meets the contact, and a surplus of up to a plane, may come from that limit or from only a slight preference"]}, "run_times": ["structure search with the learned potential PET-MAD (117 atoms): 564 s on 16 vCPUs (AMD EPYC).", "r²SCAN relaxation in our DFT code (117 atoms): 166 s on 16 vCPUs (AMD EPYC).", "r²SCAN single point in our DFT code (117 atoms): 886 s on 16 vCPUs (AMD EPYC)."]}